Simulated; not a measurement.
{"formula": "Nb2Pd8Ge", "space_group": "Immm", "property": "optical response and colour of a metal", "method": {"name": "r²SCAN", "program": "dft", "known_error": "In our tests on 21 metals, its reflectance near 633 nm missed the measured one by 4 percentage points in the median, but by 19 to 28 in copper, TiN and AuAl₂, and in an earlier test by 38 in VN."}, "notes": ["The spectrum is that of independent particles, without local fields or spin–orbit coupling. The free electrons' damping isn't calculated, but taken as 0.1 eV. The transitions between bands are smeared by 0.1 eV, and their lifetimes, which would smooth peaks and dips, are left out.", "A reflectance is a flat surface's at normal incidence, and the colour is that of its mirror reflection in daylight. They and ε are means over polarisations. The film is free-standing and has that mean ε, and the sunlight is AM1.5G. The sphere is far smaller than the wavelength, and a value for a range is a mean over photon energy.", "The lowest plasmon is taken as the first energy at which ε₁ rises through zero with an ε₂ under 2, or under 5 if that zero is sharp. The strongest peak of energy loss can lie far higher. Over 8 eV ε₁ often grazes zero, so the plasmon can be many eV wide, and another zero could have counted. Its energy hasn't been tested against measurement."], "values": {"unscreened_plasma_energy_of_free_electrons_eV": 3.24, "least_unscreened_plasma_energy_over_polarisations_eV": 1.63, "polarisation_of_plasmon_and_onset": "along b", "lowest_plasmon_eV": 9.67, "interband_onset_eV": null, "reflectance_percent": {"450 nm": 59, "550 nm": 58, "633 nm": 59, "650 nm": 58}, "permittivity_at_633_nm": {"ε1": 11, "ε2": 34}, "interband_ε2": {"0.5 eV": 42, "0.75 eV": 34, "1 eV": 32, "1.25 eV": 28, "1.5 eV": 25, "2 eV": 33, "3 eV": 22, "5 eV": 8.6}, "colour_CIELAB": {"L*": 81, "a*": -1, "b*": 0, "C*": 1}, "sunlight_absorbed_by_an_opaque_piece_percent": 42, "daylight_through_a_10_nm_film_percent": 13, "width_of_hyperbolic_range_eV": 0.0, "absorption_of_a_small_sphere_in_water_um2_per_um3": {"400 to 700 nm": 9.2, "700 to 1350 nm": 3.4}, "mean_interband_ε2_from_800_to_2500_nm": 31}, "structure": {"cell": {"a": 4.562, "b": 5.629, "c": 13.437}, "sites": [["Nb", "4i", 0, 0, 0.1903], ["Pd", "4g", 0, 0.2456, 0], ["Pd", "4j", 0.5, 0, 0.3131], ["Pd", "8l", 0, 0.2632, 0.3632], ["Ge", "2c", 0.5, 0.5, 0]], "relaxed_in": "r²SCAN", "starting_structure": "a calculated one from the Alexandria database"}, "ground_state": {"method": "r²SCAN", "program": "dft", "energy_above_hull_meV_per_atom": 78, "magnetic_order": "none"}, "notes_on_the_results": {"notes": ["The free electrons' plasma energy is 3.24 eV (2.8 along a, 4.6 along b and 1.6 along c). The plasmon is given for light polarised along b, where the crystal conducts best. That polarisation's ε₁ first rises through zero at 0.88 eV, but with an ε₂ of 36 that is too damped to count as a plasmon. The lowest zero that is sharp, or has little loss, is the plasmon at 9.67 eV.", "Up to 8 eV, the mean ε₂ of the transitions between bands has a local peak of 34 at 2.0 eV. For light polarised along b, the ε₂ of the transitions between bands is already over 1 at 0.3 eV, the lowest energy that is looked at, so no onset is given. A clear window, in which it stays under 1 just above the plasmon, is looked for only where the plasmon lies under 5 eV.", "At 633 nm, depending on the polarisation, it reflects 59% along a, 61% along b and 56% along c, a contrast of 4 points by the unrounded values.", "The absorption of a small sphere of it in water has no strong, clear peak between 0.5 and 5 eV, but rises to 61 μm² per μm³ by 5 eV. The sphere's plasmon needs ε₁ near −3.5 and a small ε₂.", "From 0.3 eV, the lowest energy that is looked at, to 0.87 eV, ε₁ is negative for one polarisation and positive for another, and that is the widest of several such stretches. But to count as hyperbolic it has to be larger in size than ε₂ in both, and no such range is 0.05 eV wide. Within that stretch it comes nearest at 0.36 eV, where ε is 0.88 + 66i along a, −97 + 70i along b and 43 + 44i along c."]}, "run_times": {"this_property": ["r²SCAN single point with independent-particle optics (11 atoms, 432 k-points, 197 bands, k·p interpolation between the k-points): 5.2 min on 4 vCPUs (AMD EPYC)."]}}